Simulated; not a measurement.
{"formula": "AgCu2F6", "space_group": "P2_1/c", "property": "Bader charges", "method": {"name": "r²SCAN+U (U = 3 eV on Cu), with Bader's analysis of the density", "program": "our DFT code", "known_error": "In our tests on over 100 crystals, our DFT code's and VASP's mean charges of an element differed by 0.01 e in the median, and by about 0.3 e at most, in perchlorates, where our DFT code's match a calculation with all the electrons."}, "notes": ["A Bader charge is not an oxidation state: in a salt it's usually smaller, and in an alloy it also counts how the atoms share the space.", "Our own script averages the atoms' charges, and gives any maximum of the density on a bond between two like atoms of a non-metal or metalloid to those atoms.", "The remaining notes are on the crystal's structure and ground state.", "r²SCAN+U can choose the wrong magnetic order, or give one to a crystal that really has none.", "Where Cu is beyond divalent, the gap and the moments can be false: r²SCAN with a U gave both to LaCuO₃, whose films are paramagnetic metals (Wang et al., arXiv:2504.07369, 2025).", "With a U, an order of the d orbitals can distort a crystal far more than it really does."], "caution": "The crystal's structure or ground state is in some doubt; see the notes after the results.", "values": {"mean_charges_e": {"Ag": 1.29, "Cu": 1.45, "F": -0.7}, "mean_basin_volumes_Å3": {"Ag": 15.2, "Cu": 9.4, "F": 13.2}}, "structure": {"cell": {"a": 4.741, "b": 4.666, "c": 10.756, "beta": 108.13}, "sites": [["Ag", "2a", 0, 0, 0], ["Cu", "4e", 0.3366, 0.0042, 0.3306], ["F", "4e", 0.0572, 0.2044, 0.834], ["F", "4e", 0.2857, 0.6726, 0.984], ["F", "4e", 0.4138, 0.1963, 0.1871]], "relaxed_in": "r²SCAN+U (U = 3 eV on Cu)", "starting_structure": "a calculated one from the Alexandria database"}, "ground_state": {"method": "r²SCAN+U", "program": "our DFT code", "energy_above_hull_meV_per_atom": 16, "magnetic_order": "antiferromagnetic"}, "notes_on_the_results": {"notes": ["The remaining notes are on the crystal's structure and ground state.", "The crystal's relaxation began in space group P4_2/mnm with 18 atoms in the primitive cell, and didn't keep that symmetry.", "In rougher runs, whose k-points may differ, another magnetic order lies only 2.0 meV per Ag or Cu atom above the one that is given, and has a gap in r²SCAN+U that is about 0.3 eV narrower.", "The crystal has moments on Ag, which has no U, and in our tests on such compounds the gap in r²SCAN+U was typically a third of HSE06's."]}, "run_times": {"this_property": ["Our DFT code, r²SCAN+U single point with Bader charges (36 atoms, 128 k-points, spin-polarised): 86 s on 16 vCPUs (AMD EPYC)."]}}